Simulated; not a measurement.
{"formula": "BaNdCo2O5", "space_group": "P4/mmm", "property": "altermagnetism and spin splitting", "method": {"name": "r²SCAN+U (U = 2.3 eV on Co)", "program": "our DFT code", "known_error": "Its classing of a given order agreed with a second analysis for all 137 antiferromagnets in our tests, so it is as sure as the calculated order and structure."}, "notes": ["The class leaves out the moments of the 4f electrons that are held in the core, and so holds only while those have no order of their own.", "The remaining notes are on the crystal's structure and ground state.", "A real form can lie above another if it is made at high pressure or temperature. DFT can also misrank two forms, as r²SCAN puts rutile above anatase, and hcp Co above bcc.", "Nd is calculated as trivalent, with its 4f electrons held in the core, so their moment and levels are left out. Its PAW file is pslibrary's, regenerated with an added f projector that was set by agreement with VASP.", "r²SCAN+U can choose the wrong magnetic order, or give one to a crystal that really has none.", "With a U, an order of the d orbitals can distort a crystal far more than it really does."], "caution": "The crystal's structure or ground state is in some doubt; see the notes after the results.", "values": {"is_altermagnet_without_4f_moments": false, "largest_spin_moment_within_a_sphere_without_4f_moments_μB": 2.22}, "structure": {"cell": {"a": 3.928, "c": 7.66}, "sites": [["Ba", "1a", 0, 0, 0], ["Nd", "1b", 0, 0, 0.5], ["Co", "2h", 0.5, 0.5, 0.2555], ["O", "1c", 0.5, 0.5, 0], ["O", "4i", 0, 0.5, 0.3037]], "relaxed_in": "r²SCAN+U (U = 2.3 eV on Co)", "starting_structure": "a measured one from the Crystallography Open Database"}, "ground_state": {"method": "r²SCAN+U", "program": "our DFT code", "energy_above_hull_meV_per_atom": 15, "magnetic_order_without_4f_moments": "antiferromagnetic"}, "notes_on_the_results": {"notes": ["In the calculated order, spins are opposed in all of the Co–Co pairs at 3.75 Å and in 1/5 at 3.93 Å. The real crystal's pattern can be another.", "It isn't an altermagnet, since an inversion takes one spin's atoms to the other's, which makes the two spins' bands the same at every k-point. None of the orders that were searched is one.", "The remaining notes are on the crystal's structure and ground state.", "The crystal's relaxation began in space group Pmmm with 9 atoms in the primitive cell, and ended within 0.03 Å of the higher symmetry of space group P4/mmm.", "Another structure of this formula, one from the Materials Project in space group Fmmm, lies 15 meV per atom below the crystal.", "The crystal comes out as a metal with its U, which suits insulators: a U favours moments, and an order of charges or orbitals that would open a gap can be missed."]}}